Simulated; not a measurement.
{"formula": "NaNbO3", "space_group": "Pm-3m", "property": "Bader charges", "method": {"name": "r²SCAN, with Bader's analysis of the density", "program": "our DFT code", "known_error": "In our tests on over 100 crystals, our DFT code's and VASP's mean charges of an element differed by 0.01 e in the median, and by about 0.3 e at most, in perchlorates, where our DFT code's match a calculation with all the electrons."}, "notes": ["A Bader charge is not an oxidation state: in a salt it's usually smaller, and in an alloy it also counts how the atoms share the space.", "Our own script averages the atoms' charges, and gives any maximum of the density on a bond between two like atoms of a non-metal or metalloid to those atoms.", "The remaining notes are on the crystal's structure and ground state.", "A measured crystal that otherwise matches it is reported with a distortion to a lower symmetry, which the calculated one lacks.", "A real form can lie above another if it is made at high pressure or temperature. DFT can also misrank two forms, as r²SCAN puts rutile above anatase, and hcp Co above bcc.", "The gap in r²SCAN is typically 20 to 30% too narrow, by our tests."], "structure": {"cell": {"a": 3.948}, "sites": [["Na", "1a", 0, 0, 0], ["Nb", "1b", 0.5, 0.5, 0.5], ["O", "3c", 0, 0.5, 0.5]], "relaxed_in": "r²SCAN", "starting_structure": "a calculated one from the Materials Project"}, "values": {"mean_charges_e": {"Na": 0.91, "Nb": 2.92, "O": -1.28}, "mean_basin_volumes_Å3": {"Na": 8.9, "Nb": 8.7, "O": 14.6}}, "ground_state": {"method": "r²SCAN", "program": "our DFT code", "energy_above_hull_meV_per_atom": 33, "magnetic_order": "none"}, "notes_on_the_results": {"notes": ["The remaining notes are on the crystal's structure and ground state.", "The crystal lies 33 meV per atom above another structure of this formula, a measured one (COD 9013407) in space group R3c."]}, "run_times": {"this_property": ["Our DFT code, r²SCAN single point with Bader charges (5 atoms, 686 k-points): 4 s on 4 vCPUs (Intel Xeon)."]}}